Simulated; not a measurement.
{"property": "adsorption energy", "adsorbate": "Ru(EtCp)2", "adsorbate_name": "bis(ethylcyclopentadienyl)ruthenium", "adsorbate_formula": "C14H18Ru", "surface": "bare TiN(100)", "series": ["Adsorption of compounds of Ru on bare TiN(100), changing the ligands", "Adsorption of Ru(EtCp)2 on the bare (100) faces of cubic nitrides and carbides, changing the compound", "Adsorption of Ru(EtCp)2 on the metals, nitrides and oxides that meet in selective deposition, changing the surface"], "definition": "The energy of the slab with one adsorbate, less those of the relaxed clean slab and the free adsorbate, so that a negative one means binding. It has no zero-point, thermal or spin–orbit term.", "method": "Plane-wave PAW DFT, with a dipole correction and Gaussian smearing of 0.2 eV, extrapolated to none. r²SCAN+rVV10 relaxed the slabs at a cutoff of 570 eV with a shifted 2×2 mesh, and their energies are single points with a Γ-centred 3×3 mesh. rev-vdW-DF2 and vdW-DF2 each relaxed the lowest structure and its references again, with no search of its own (so a looser form may be lower in it) and with the slab scaled to its own lattice, at 510 eV (570 for vdW-DF2). The free adsorbate is in a box, at Γ with 0.01 eV of smearing, relaxed from a conformer that the learned potential OrbMol chose. The DFT code's cutoffs are the middle of a smooth edge, and its single points have its search for lower electronic states. The slab's runs have no spin, and that with the adsorbate was tested for a magnetic state.", "slab": "The slab was cut from the bulk crystal, with 4 atomic layers. The lowest 2 are held at the bulk's places. Its cell has 52 Ti and 52 N, and one adsorbate on one side, which is 0.86 per nm².", "search": "The learned potential PET-MAD with D3 and another learned potential proposed poses from 240 starts and 72 further moves. DFT took a few steps in 14 trials, and went on to relax 4. The search was for the whole molecule, and didn't look for its reactions, whose products may lie much lower. A further search with PET-MAD, from 80 more starts, let the molecule's ligands slip on its metal, and DFT's trials include its best whole poses. Starts were put in contact, so a barrier may lie between the gas and a structure here.", "known_errors": "Against 5 measured energies of small molecules on RuO₂, IrO₂ and TiN, r²SCAN+rVV10 failed our check. It missed them by 0.47 eV on average (41% of their mean), mostly binding too strongly. The other methods' errors in the energies were 31% in rev-vdW-DF2, 17% in vdW-DF2 and 36% in RPBE. None of those adsorbates had Ru. Against the RPA on its own structures, on Cu, Ru, Mo and TiN, r²SCAN+rVV10 bound molecules more strongly by 0.42 eV on average (44%, in 38 cases), and atoms and radicals by 0.45 eV (12%, in 17). rev-vdW-DF2 did so by 21% and 13%. In 70 random cases, two searches that were at least as thorough as this one differed by over 0.05 eV in five (by up to 1.2 eV, or about 50%), and in a sixth only one of them found a minimum with the molecule whole. So a lower structure is missed in a few per cent or more. In 25 cases, 1.3 to 2 times the area moved the energy by 0.02 eV on average (1%), and 0.19 at most. On ten metallic faces two more held layers moved CO's and O's energies by 0.06 eV on average (2%), and by 0.13 at most. ", "notes": ["Relaxed again without the slab, the molecule ended 0.01 eV below its first form in r²SCAN+rVV10, and the energies count from that lower one, which needn't be the lower in the other functionals."], "adsorption_energy_eV": {"r²SCAN+rVV10": -1.08, "rev-vdW-DF2": -0.85, "vdW-DF2": -0.75}, "agreement": "The 3 functionals agree on the sign. They span 0.33 eV, or 31% of r²SCAN+rVV10's value.", "log10_of_the_desorption_rate_per_s": {"about": "Only an estimate, which takes the binding energy for the barrier. Its prefactor of 1e16 per second is assumed, and could be off by two or three powers of ten. Each 0.1 eV of error in the energy is about another, and r²SCAN+rVV10 mostly binds too strongly, so the true rate is probably higher, and may lie outside the range. A reaction may come first.", "150 °C": {"r²SCAN+rVV10": 3, "range_over_the_functionals": [3, 7]}, "300 °C": {"r²SCAN+rVV10": 7, "range_over_the_functionals": [7, 9]}}, "in_r²SCAN+rVV10": {"geometry": {"about": "A bond here is a distance within 0.4 Å of the sum of two covalent radii, or 0.3 Å with H, and a partial one within about 0.7 Å.", "binding": "Its C is near enough to the surface's Ti for a long or partial bond.", "bonds_to_the_surface": {"adsorbate C (which had bonds to 2 C, 1 H and 1 Ru) to surface Ti (which had 5 N among its neighbours)": {"ang": [2.78], "bond_index_ICOBI": [0.06]}}, "height_of_its_lowest_C_over_the_outermost_N_and_Ti_ang": 2.72, "its_most_changed_bonds_free_and_adsorbed_ang": {"Ru–C": [[2.176, 2.197], [2.179, 2.161], [2.177, 2.161], [2.179, 2.191]]}, "largest_move_in_the_slab_but_for_H_ang": {"N": 0.03}, "shortest_distance_to_its_periodic_images_ang": 4.01}, "parts_of_the_energy_eV": {"straining_the_slab": 0.02, "straining_the_adsorbate": 0.05, "between_its_periodic_images_without_the_slab": -0.02, "joining_the_two_in_those_shapes": -1.13}, "rVV10's_term_within_the_whole_eV": -0.76, "bader_charges_e": {"net_on_the_adsorbate's_atoms": -0.08, "at_its_closest_bonds_before_and_after": {"adsorbate C (which had bonds to 2 C, 1 H and 1 Ru)": [-0.12, -0.2], "surface Ti (which had 5 N among its neighbours)": [1.84, 1.84]}}, "dipole_of_the_free_adsorbate_debye": 0.41, "work_function_clean_and_covered_eV": [2.78, 2.4], "d_band_centre_of_the_clean_site_from_the_fermi_level_eV": {"Ti": 0.83}, "other_relaxed_structures": [{"binding": "Its H is near enough to the surface's Ti for a long or partial bond.", "closest_bonds": ["adsorbate H (which had bonds to 1 C) to surface Ti (which had 5 N among its neighbours), 2.32 Å"], "energy_from_the_same_zero_eV": -1.06}, {"binding": "Its H is near enough to the surface's Ti for a long or partial bond.", "closest_bonds": ["adsorbate H (which had bonds to 1 C) to surface Ti (which had 5 N among its neighbours), 2.48 Å"], "energy_from_the_same_zero_eV": -1.01}], "structure": {"about": "In Å, from the slab's nearest atom, with z along the outward normal.", "cell_ang": [[10.77, 0.0, 0.0], [0.0, 10.77, 0.0], [0.0, 0.0, 30.0]], "adsorbate": ["Ru -0.63 0.04 4.88", "C 0.45 1.83 4.21", "C 0.95 0.68 3.51", "C 2.37 0.22 3.47", "C 2.54 -1.27 3.24", "C -0.16 0.13 2.78", "C -1.32 0.93 3.03", "C -0.94 1.98 3.91", "H 1.04 2.48 4.85", "H 2.87 0.77 2.66", "H 2.87 0.52 4.40", "H 2.18 -1.84 4.10", "H 3.58 -1.53 3.04", "H 1.93 -1.61 2.38", "H -0.13 -0.80 2.22", "H -2.31 0.74 2.64", "H -1.59 2.76 4.29", "C -2.20 -1.18 5.76", "C -1.08 -2.01 5.44", "C -1.05 -3.18 4.51", "C -2.05 -3.10 3.36", "C 0.03 -1.53 6.23", "C -0.41 -0.42 7.00", "C -1.79 -0.20 6.72", "H -3.19 -1.27 5.34", "H -0.04 -3.29 4.12", "H -1.25 -4.10 5.09", "H -1.91 -2.17 2.80", "H -3.08 -3.10 3.71", "H -1.92 -3.94 2.68", "H 1.02 -1.96 6.23", "H 0.20 0.15 7.69", "H -2.41 0.57 7.15"], "nearest_atoms_of_the_slab": ["Ti 0.00 0.00 0.00", "Ti 2.49 -1.67 -0.01", "N 0.41 -2.09 0.14", "N 2.08 0.41 0.12", "N -1.24 -4.57 0.13", "N -2.08 -0.43 0.12", "Ti -2.48 1.65 -0.02", "Ti -1.66 -2.50 -0.02", "Ti 4.14 0.82 -0.02", "N 4.56 -1.25 0.13", "Ti -3.31 -4.99 -0.02", "N 2.90 -3.74 0.13", "N -0.41 2.07 0.11", "N -3.73 -2.91 0.13", "N -4.55 1.23 0.14", "Ti 1.66 2.48 -0.02", "N 3.73 2.89 0.14", "Ti -4.14 -0.84 -0.02", "Ti 0.83 -4.16 -0.02", "Ti 4.97 -3.33 -0.02"]}}, "as_the_other_functionals_relaxed_it": {"rev-vdW-DF2": {"lattice_longer_by_percent": 0.1, "distance_from_its_C_to_Ti_ang": 2.84}, "vdW-DF2": {"lattice_longer_by_percent": 2.5, "distance_from_its_C_to_Ti_ang": 3.06}}, "orbital_levels_from_the_vacuum_eV": {"about": "An empty level within 1.2 eV of the vacuum is left out.", "r²SCAN+rVV10": {"free_adsorbate": {"highest_filled": -4.72}}}, "runs_below": "They are those on the slab with its adsorbate, and any that ran out of memory. The references' had like inputs, and are left out with their warnings. The first steps were stopped after six on purpose, which the DFT code can call a failure.", "run_times": ["run in the DFT code that needed more memory, 2 runs: 72 to 78 s each on 8 vCPUs (AMD EPYC).", "relaxations with a learned potential, and not DFT, 2 runs (137 atoms): 3 to 56 s each on one shared H100.", "anneals by molecular dynamics, and relaxations with a learned potential, and not DFT (137 atoms): 46 s on one shared H100.", "search for poses with the learned potential PET-MAD-S 1.6.0 and D3, 2 runs (137 atoms): 1,118 to 1,636 s each on 16 vCPUs (AMD EPYC, Intel Xeon).", "r²SCAN+rVV10 first steps from several poses in the DFT code, 4 runs (137 atoms): 494 to 2,210 s each on 8 vCPUs (AMD EPYC, Intel Xeon).", "r²SCAN+rVV10 relaxation, 4 runs (137 atoms): 171 to 622 s each on 8 vCPUs (AMD EPYC, Intel Xeon).", "r²SCAN+rVV10 single point (137 atoms): 549 s on 32 vCPUs (AMD EPYC).", "r²SCAN+rVV10 single point, 3 runs (137 atoms): 215 to 224 s each on 16 vCPUs (AMD EPYC).", "rev-vdW-DF2 relaxation (137 atoms): 311 s on 8 vCPUs (AMD EPYC).", "rev-vdW-DF2 single point (137 atoms): 68 s on 16 vCPUs (AMD EPYC).", "vdW-DF2 relaxation (137 atoms): 544 s on 8 vCPUs (AMD EPYC).", "vdW-DF2 single point (137 atoms): 81 s on 16 vCPUs (AMD EPYC)."]}